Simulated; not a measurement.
{"material": "amorphous SiO₂/largely crystalline HfO₂ with an oxide layer of 75% Ti and 25% Hg", "family": "dipole layers between amorphous silica and largely crystalline hafnia", "design": {"dopant": "Ti", "codopant": "Hg", "share": 25}, "added_cations_1e14_per_cm2": {"Hg": 1.81, "Ti": 5.44}, "method": "Learned potentials made this structure. NEP89 quenched the two films, and PET-MAD relaxed them, and then, with every mass set to 25 u, melted the middle of the stack at 5000 K, held it at 3200 K for 4.5 ps, cooled it to 1400 K in 9 ps and then to 100 K, and relaxed it. r²SCAN at 500 eV (PAW, Γ point, dipole correction) then relaxed it for up to 12 steps, towards 0.12 eV/Å. Atoms tagged 0 stayed where the potentials put them, and those tagged 2 moved as one body. The undoped stacks' and crystalline oxides' values were calculated beforehand in the DFT code, with the same PAW files. A threshold shift is the vacuum step of a blank, which is the same stack with a layer of HfO₂, less this stack's.", "check_against_measurements": "This method missed its check: for six elements, differences between mean shifts were 0.32 V off, where 0.25 was allowed and predicting no change gives 0.44. That supports a large change's direction, and not its size. The other quantities are unchecked. No measured shift was compared for Hg. Measured with Ti alone, in other stacks: about +0.25 V for 1 nm of its oxide (Maeng et al., Applied Physics Letters 96, 082905, 2010).", "limits": "There is no silicon channel, gate metal or fixed charge, and the layer was put at the interface by hand. The potentials have no explicit long-range electrostatics. PET-MAD's energies favour large dipoles more than r²SCAN's do, so it probably exaggerates differences between layers. The slab's free faces can set its gap. The melt's height is fixed by an assumed volume for each oxide, which the added thickness mostly repeats.", "note": "This is one small glass. Its step scatters from glass to glass by 0.6 to 1.2 V, depending on the layer, so only the mean of many is a prediction. A state's shares are as the DFT code divides it among the atoms, and another division would give other shares.", "zero_of_the_shifts": "The blank only adds HfO₂ to HfO₂, which should shift nothing, yet its vacuum step lies 0.26 ± 0.05 V from that of the stack with no layer, for an unknown cause. So the zero of these shifts is unsure by about that much, and those from the blank were mostly more negative than the measured ones.", "threshold_shift_of_all_cells_V": {"mean": -0.39, "standard_error": 0.068, "cells": 112, "mean_from_the_stack_with_no_layer": -0.12}, "left_out_of_the_mean_because": "the gap was under 0.2 eV", "r2SCAN": {"vacuum_step_hafnia_less_silica_eV": -2.253, "slab_gap_eV": 0.023, "highest_filled_state_shares": {"Si": 0.04, "O": 0.93, "Hf": 0.0, "Ti": 0.0, "Hg": 0.03}, "lowest_empty_state_shares": {"Si": 0.01, "O": 0.43, "Hf": 0.02, "Ti": 0.02, "Hg": 0.52}, "threshold_shift_V": 0.34, "largest_force_left_eV_per_angstrom": 0.098, "dopants": {"Hg": {"effective_coordination_number": 2.74, "oxygen_bond_angstrom": 2.234, "share_of_its_oxygens_on_Si": 0.33, "share_of_its_oxygens_on_Hf": 0.5}, "Ti": {"effective_coordination_number": 4.24, "oxygen_bond_angstrom": 1.839, "share_of_its_oxygens_on_Si": 0.55, "share_of_its_oxygens_on_Hf": 0.3}}, "Si_O_Si_bridges": 41, "oxygens_on_one_Si": 14, "O_O_bonds": 0}, "structure_from_the_learned_potentials": {"cell_angstrom": [10.5, 10.5, 29.0], "elements": "Si Si O O O O Si Si O Si Si Si O O Si O O O O O Si Si Si O Si Si O O Si Si O Si O O O O O Si Si O O O O O O O O O O O Si O Si O O O Si O O O Si O O O O O O O O Si Si O O O O O O O O Hf Hf O Hf Hf O O Hf O O Hf Hf O O O Hf O O O O O O O Hf O O Hf Hf Hf Hf O O Hf Hf O O O Hf Hf O O O O O O Hf O O Hf Hf O O O O Hf O O Hf O O O Hf O Hf O O O O O Ti O Ti Ti O Ti O Hg O O O Ti O O Ti O O Hg", "tags": "0101000101110111110101010110000011101111000110111011010110100001100110101222221122222221122112121212111111122221122122211121221212122111112211111111111111111111111111", "positions_angstrom": [[0.085, 1.847, 6.353], [1.082, 8.169, 9.372], [5.733, 1.923, 9.016], [8.822, 4.126, 11.938], [9.48, 2.924, 5.722], [9.494, 8.159, 6.293], [8.336, 3.964, 6.349], [1.218, 8.967, 12.244], [6.788, 7.422, 6.063], [0.562, 3.729, 14.101], [6.896, 0.742, 9.1], [5.384, 8.939, 10.936], [6.843, 3.628, 5.774], [3.255, 6.321, 12.344], [4.669, 6.8, 13.044], [1.452, 2.776, 15.044], [6.181, 4.579, 11.628], [10.392, 9.873, 12.295], [8.656, 5.58, 6.244], [8.719, 8.519, 13.65], [0.212, 9.227, 6.644], [10.354, 3.962, 11.443], [4.4, 2.756, 8.62], [9.589, 4.002, 14.66], [8.275, 7.118, 6.725], [8.742, 7.328, 9.839], [0.481, 3.021, 12.623], [4.267, 8.167, 5.282], [3.259, 9.254, 6.032], [3.869, 7.798, 8.4], [1.657, 8.867, 5.92], [5.261, 3.991, 6.035], [7.684, 2.224, 14.04], [5.662, 7.591, 11.968], [1.653, 8.939, 10.687], [4.216, 2.88, 5.41], [0.914, 7.45, 12.757], [6.918, 1.122, 13.136], [7.654, 5.237, 11.873], [3.883, 3.275, 10.064], [1.594, 2.156, 5.804], [10.28, 0.24, 6.157], [2.362, 7.375, 8.828], [4.696, 8.119, 9.735], [8.164, 7.924, 18.147], [8.092, 7.309, 8.345], [7.148, 10.484, 7.735], [4.519, 9.835, 12.004], [8.291, 1.608, 9.508], [3.715, 9.208, 7.602], [8.262, 3.239, 15.175], [8.534, 8.579, 10.883], [5.203, 6.975, 5.961], [8.019, 6.095, 10.562], [8.313, 3.641, 7.929], [7.974, 0.207, 12.36], [8.857, 9.368, 12.278], [0.012, 2.103, 7.954], [10.354, 7.163, 9.707], [4.516, 6.73, 7.4], [3.172, 1.799, 6.081], [5.078, 5.465, 5.335], [3.427, 1.845, 7.692], [0.896, 5.226, 11.417], [10.221, 3.461, 9.942], [3.462, 0.288, 5.524], [4.916, 3.97, 7.647], [5.915, 1.845, 12.098], [6.346, 10.069, 10.23], [9.313, 2.744, 8.823], [1.664, 6.024, 12.607], [0.502, 9.185, 8.262], [0.421, 2.728, 19.838], [4.292, 4.406, 21.906], [1.816, 2.651, 23.663], [4.625, 6.156, 23.717], [9.874, 2.648, 23.718], [1.816, 6.153, 23.664], [6.786, 7.771, 15.498], [9.455, 6.227, 18.11], [3.182, 9.652, 22.19], [7.065, 9.654, 23.662], [5.77, 7.902, 23.292], [0.518, 4.398, 23.293], [4.292, 0.904, 21.906], [1.764, 7.903, 21.705], [0.517, 7.899, 23.292], [2.876, 6.164, 20.092], [2.95, 7.915, 18.171], [0.52, 0.899, 23.293], [8.433, 9.652, 22.19], [0.17, 4.414, 17.924], [4.342, 9.531, 16.189], [9.544, 0.9, 21.905], [4.142, 2.694, 18.344], [7.015, 7.899, 21.705], [2.941, 4.44, 18.171], [1.816, 9.651, 23.663], [8.165, 9.672, 20.096], [7.066, 6.154, 23.665], [5.166, 5.584, 14.019], [2.9, 9.714, 20.032], [6.809, 4.463, 19.539], [4.319, 6.227, 16.341], [6.067, 0.158, 14.174], [1.507, 7.922, 19.578], [1.481, 4.451, 19.566], [3.181, 6.155, 22.191], [5.767, 0.902, 23.293], [4.624, 9.652, 23.717], [7.062, 2.651, 23.662], [4.098, 9.763, 18.316], [9.461, 9.591, 18.469], [9.875, 6.15, 23.715], [1.765, 4.402, 21.707], [2.815, 0.972, 18.068], [8.431, 2.649, 22.191], [8.432, 6.15, 22.19], [4.622, 2.655, 23.718], [7.801, 0.296, 17.895], [2.95, 2.637, 20.04], [0.376, 6.182, 19.7], [9.542, 4.398, 21.906], [5.629, 2.73, 19.753], [3.182, 2.654, 22.19], [7.014, 0.901, 21.706], [8.183, 4.527, 18.126], [5.767, 4.403, 23.294], [9.474, 2.818, 18.27], [7.012, 4.403, 21.707], [8.152, 6.185, 20.046], [1.765, 0.904, 21.706], [9.543, 7.901, 21.903], [6.803, 7.903, 19.587], [5.431, 7.927, 17.944], [8.16, 2.552, 19.89], [6.709, 0.889, 19.549], [5.621, 6.163, 19.798], [4.293, 7.904, 21.904], [9.874, 9.649, 23.717], [1.459, 0.949, 19.591], [0.39, 9.656, 19.928], [4.115, 6.162, 18.436], [5.603, 9.66, 19.765], [5.308, 0.992, 18.001], [3.727, 3.34, 12.952], [1.394, 5.14, 13.951], [7.085, 4.321, 15.494], [4.012, 9.858, 13.743], [8.674, 2.374, 16.451], [5.346, 4.744, 15.727], [3.204, 2.634, 14.544], [5.465, 4.471, 17.845], [4.922, 3.269, 11.598], [7.783, 6.01, 13.277], [0.068, 10.116, 15.499], [4.315, 3.226, 15.916], [9.275, 6.511, 16.049], [4.335, 7.992, 14.147], [8.276, 7.064, 14.682], [2.274, 9.578, 13.284], [10.401, 0.926, 18.18], [5.097, 7.907, 16.032], [3.514, 0.951, 14.492], [0.175, 8.011, 18.0], [6.921, 0.231, 16.061]]}, "structure_after_r2SCAN": {"cell_angstrom": [10.5, 10.5, 29.0], "elements": "Si Si O O O O Si Si O Si Si Si O O Si O O O O O Si Si Si O Si Si O O Si Si O Si O O O O O Si Si O O O O O O O O O O O Si O Si O O O Si O O O Si O O O O O O O O Si Si O O O O O O O O Hf Hf O Hf Hf O O Hf O O Hf Hf O O O Hf O O O O O O O Hf O O Hf Hf Hf Hf O O Hf Hf O O O Hf Hf O O O O O O Hf O O Hf Hf O O O O Hf O O Hf O O O Hf O Hf O O O O O Ti O Ti Ti O Ti O Hg O O O Ti O O Ti O O Hg", "tags": "0101000101110111110101010110000011101111000110111011010110100001100110101222221122222221122112121212111111122221122122211121221212122111112211111111111111111111111111", "positions_angstrom": [[0.085, 1.847, 6.353], [1.095, 8.198, 9.381], [5.733, 1.923, 9.016], [8.714, 4.3, 11.832], [9.48, 2.924, 5.722], [9.494, 8.159, 6.293], [8.336, 3.964, 6.349], [1.13, 9.148, 12.234], [6.788, 7.422, 6.063], [0.408, 3.969, 14.062], [6.9, 0.765, 9.12], [5.288, 9.062, 10.915], [6.843, 3.628, 5.774], [3.133, 6.543, 12.274], [4.524, 7.039, 12.989], [1.286, 3.014, 15.044], [6.092, 4.801, 11.571], [10.332, 10.089, 12.217], [8.656, 5.58, 6.244], [8.553, 8.762, 13.493], [0.212, 9.227, 6.644], [10.258, 4.111, 11.397], [4.4, 2.756, 8.62], [9.44, 4.337, 14.558], [8.275, 7.118, 6.725], [8.734, 7.506, 9.815], [0.358, 3.202, 12.625], [4.267, 8.167, 5.282], [3.259, 9.254, 6.032], [3.869, 7.798, 8.4], [1.657, 8.867, 5.92], [5.261, 3.991, 6.035], [7.559, 2.512, 13.919], [5.595, 7.777, 11.985], [1.639, 8.993, 10.705], [4.216, 2.88, 5.41], [0.819, 7.645, 12.806], [6.83, 1.364, 13.036], [7.567, 5.433, 11.846], [3.828, 3.342, 10.014], [1.594, 2.156, 5.804], [10.28, 0.24, 6.157], [2.362, 7.375, 8.828], [4.67, 8.161, 9.739], [7.931, 8.375, 18.013], [8.092, 7.309, 8.345], [7.214, 10.439, 7.811], [4.361, 9.976, 11.938], [8.294, 1.625, 9.523], [3.715, 9.208, 7.602], [8.109, 3.546, 15.042], [8.551, 8.861, 10.731], [5.203, 6.975, 5.961], [7.938, 6.399, 10.644], [8.313, 3.641, 7.929], [7.924, 0.486, 12.277], [8.789, 9.633, 12.142], [0.012, 2.103, 7.954], [10.337, 7.242, 9.754], [4.516, 6.73, 7.4], [3.172, 1.799, 6.081], [5.078, 5.465, 5.335], [3.427, 1.845, 7.692], [0.773, 5.399, 11.426], [10.206, 3.507, 9.936], [3.462, 0.288, 5.524], [4.916, 3.97, 7.647], [5.784, 2.039, 12.018], [6.289, 10.16, 10.271], [9.313, 2.744, 8.823], [1.559, 6.221, 12.581], [0.502, 9.185, 8.262], [0.174, 3.109, 19.644], [4.047, 4.856, 21.763], [1.571, 3.1, 23.521], [4.38, 6.605, 23.575], [9.63, 3.098, 23.575], [1.571, 6.603, 23.522], [6.582, 8.0, 15.387], [9.226, 6.664, 17.984], [2.937, 10.102, 22.048], [6.82, 10.104, 23.519], [5.525, 8.351, 23.149], [0.273, 4.848, 23.15], [4.047, 1.353, 21.764], [1.52, 8.353, 21.562], [0.272, 8.349, 23.149], [2.622, 6.612, 19.939], [2.717, 8.348, 18.025], [0.276, 1.349, 23.151], [8.188, 10.101, 22.048], [-0.05, 4.84, 17.788], [4.114, 9.908, 15.998], [9.3, 1.35, 21.763], [3.945, 3.146, 18.19], [6.77, 8.349, 21.562], [2.722, 4.874, 18.041], [1.571, 10.101, 23.521], [7.909, 10.114, 19.972], [6.821, 6.604, 23.522], [5.011, 5.84, 13.973], [2.671, 10.189, 19.847], [6.589, 4.901, 19.422], [4.108, 6.604, 16.227], [5.958, 0.414, 14.076], [1.272, 8.369, 19.438], [1.248, 4.881, 19.419], [2.936, 6.605, 22.048], [5.522, 1.352, 23.15], [4.379, 10.102, 23.575], [6.818, 3.101, 23.52], [3.907, 10.149, 18.164], [9.201, 10.022, 18.394], [9.63, 6.599, 23.573], [1.52, 4.852, 21.565], [2.539, 1.37, 17.806], [8.187, 3.099, 22.049], [8.187, 6.6, 22.048], [4.377, 3.105, 23.576], [7.581, 0.753, 17.788], [2.712, 3.018, 19.853], [0.145, 6.631, 19.537], [9.297, 4.848, 21.764], [5.39, 3.177, 19.621], [2.937, 3.104, 22.048], [6.77, 1.351, 21.564], [7.967, 4.942, 17.99], [5.522, 4.853, 23.151], [9.234, 3.272, 18.127], [6.767, 4.853, 21.565], [7.916, 6.626, 19.887], [1.52, 1.354, 21.563], [9.298, 8.351, 21.761], [6.563, 8.332, 19.462], [5.198, 8.364, 17.812], [7.923, 2.978, 19.742], [6.457, 1.337, 19.441], [5.384, 6.596, 19.664], [4.048, 8.354, 21.761], [9.63, 10.099, 23.574], [1.257, 1.367, 19.465], [0.139, 10.123, 19.82], [3.879, 6.6, 18.313], [5.367, 10.088, 19.623], [5.056, 1.417, 17.875], [3.616, 3.688, 12.839], [1.365, 5.298, 13.929], [6.901, 4.556, 15.427], [3.874, 10.142, 13.666], [8.574, 2.698, 16.311], [5.195, 5.092, 15.682], [3.08, 3.024, 14.405], [5.254, 4.894, 17.728], [4.847, 3.49, 11.517], [7.674, 6.136, 13.292], [1.097, 11.299, 15.975], [4.126, 3.583, 15.833], [9.109, 6.876, 15.942], [4.161, 8.264, 14.045], [8.102, 7.358, 14.56], [2.121, 9.857, 13.3], [10.261, 1.281, 17.891], [4.898, 8.252, 15.893], [3.392, 1.338, 14.338], [-0.059, 8.5, 17.858], [6.718, 0.606, 15.967]]}, "run_times": ["melt and quench of 2 cells with the learned potential PET-MAD, 64 runs (166 atoms): 3,304 to 5,383 s each on 4 vCPUs (AMD EPYC, Intel Xeon).", "r²SCAN relaxation, 123 runs (166 atoms): 114 to 1,283 s each on 16 vCPUs (AMD EPYC, Intel Xeon).", "HSE06 single point, 4 runs (166 atoms): 434 to 530 s each on 16 vCPUs (AMD EPYC)."]}